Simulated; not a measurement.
{"formula": "Sc3CuGa2", "space_group": "P4/mmm", "property": "orbital make-up of the electronic states", "method": {"name": "r²SCAN, with Löwdin's projections of the states", "program": "our DFT code", "known_error": "In our tests on 61 crystals, our DFT code and VASP agreed within 0.05 eV on a centre and 1 point on a share nine times in ten, but another choice of orbitals often changes a share by 10 to 60% of itself, and typically moves a centre by 0.1 eV, or by 0.3 for an early metal's d and 0.7 for a metal's p."}, "notes": ["Our DFT code projects the states on free atoms' orbitals, made orthogonal by Löwdin's method, and our own script averages over energy, so counts and shares are approximate.", "A shell's centre is the mean energy of the middle 80% of its filled states, over all its element's atoms, and its marks are the means around their 10% and 90% points. Its count includes its share of the bonds, so a formally empty shell has one too.", "Energies are from the Fermi level, and states are counted down to −12 eV, or −17 for Sc 3d, Ga 4s and Ga 4p. A shell may have gaps between its marks, so its centre is a mean and needn't be a level. Weight in a distant band can pull a mark far out, and the centre too.", "Densities of states are of both spins, and are converged to about 5%, except beside narrow peaks and in dips. Those at the Fermi level are averaged over about 0.1 eV, so beside a steep edge they take in its tail.", "The rest of the states lies in shells that aren't named, such as most elements' outer s, or in no orbital, as between the atoms. Most metals' empty p shells aren't projected on, so their neighbours' counts and shares take in part of that weight.", "The d shell of Sc is wide enough to take in part of the neighbours' states, so its weight in the filled states and at the Fermi level can be too high."], "caution": "The crystal's structure or ground state is in some doubt; see the notes after the results.", "values": {"filled_shells": {"Sc 3d": {"electrons_per_atom": 1.9, "centre_eV": -1.91, "lower_mark_eV": -5.1, "upper_mark_eV": -0.3}, "Cu 3d": {"electrons_per_atom": 9.7, "centre_eV": -3.38, "lower_mark_eV": -3.8, "upper_mark_eV": -2.7}, "Ga 4s": {"electrons_per_atom": 1.2, "centre_eV": -6.63, "lower_mark_eV": -8.4, "upper_mark_eV": -3.5}, "Ga 4p": {"electrons_per_atom": 2.5, "centre_eV": -2.52, "lower_mark_eV": -6.1, "upper_mark_eV": -0.7}}, "states_at_the_fermi_level_per_eV_per_atom": 0.52, "mean_states_per_eV_per_atom_in_ranges_from_the_fermi_level": {"−1.5 to 0 eV": 0.54, "−0.3 to 0 eV": 0.52, "0 to 0.3 eV": 0.61, "0 to 1.5 eV": 0.91}, "shares_at_the_fermi_level_percent": {"Sc 3d": 71, "Ga 4p": 14, "Cu 3d": 5, "Ga 4s": 2, "the rest": 9}, "states_at_the_fermi_level_per_eV_per_atom_of_its_element": {"Sc 3d": 0.74, "Cu 3d": 0.17, "Ga 4s": 0.025, "Ga 4p": 0.21}}, "structure": {"cell": {"a": 3.245, "c": 10.317}, "sites": [["Sc", "1a", 0, 0, 0], ["Sc", "2g", 0, 0, 0.3451], ["Cu", "1d", 0.5, 0.5, 0.5], ["Ga", "2h", 0.5, 0.5, 0.1748]], "relaxed_in": "r²SCAN", "starting_structure": "a calculated one from the Alexandria database"}, "ground_state": {"method": "r²SCAN", "program": "our DFT code", "energy_above_hull_meV_per_atom": 46, "magnetic_order": "none"}, "notes_on_the_results": {"notes": ["Within 1.5 eV of the Fermi level the density of states, per eV and atom and averaged over about 0.1 eV, is highest (1.34) at +1.40 eV. Within 1.5 eV of the Fermi level it is lowest (0.49) at −0.60 eV.", "The remaining notes are on the crystal's structure and ground state.", "Another structure of this formula, one from Alexandria in space group P-3m1, lies 14 meV per atom below the crystal."]}, "run_times": {"this_property": ["Our DFT code, r²SCAN single point with density of states (6 atoms, 484 k-points, 2,800-point k-mesh for the density of states): 21 s on 4 vCPUs (AMD EPYC)."]}}